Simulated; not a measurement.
{"formula": "Fe2MnAl", "space_group": "I4mm", "property": "core-level shift in X-ray photoemission", "of": {"line": "Mn 2p", "reference": "ferromagnetic MnP, in space group 62"}, "method": {"name": "r²SCAN without spin–orbit coupling, with a core electron lifted to the Fermi level on one atom in a supercell of 64 atoms, and the valence electrons relaxed (ΔSCF). Our own script subtracts the reference crystal's result", "program": "VASP 6.6.1", "known_error": "Our only tests on magnets were ten lines of Fe, Co, Ni, NiO, Co₃Sn₂S₂, CuBi₂O₄ and VN (to which r²SCAN gives moments), of which divalent Cu's lay 1.5 eV below the measured one, and the others from 0.7 below to 0.4 above, while in ionic oxides without moments most lines were about 1 eV too high."}, "notes": ["A positive shift is a higher binding energy than the reference's. The initial-state part is from the level's depth in the ground state, and the screening part is positive where the hole is screened less well than in the reference. Satellites, vibrations and surfaces are left out.", "The level's depth is from the crystal's own cell, and the screening part from two runs of the supercell with the same settings, with the hole and without. There the hole's atom is a species of its own, and the others may have softer PAW files.", "The reference was calculated at its measured structure.", "The remaining notes are on the crystal's structure and ground state.", "r²SCAN puts the magnetic metals Cr, Fe and Co too low in energy beside many of their compounds, so one that has been made can seem unstable, most of all where that element is among its competing phases.", "A non-collinear magnetic order, of which none was calculated, may be lower.", "r²SCAN can give a metal moments that are too large, or that the real one lacks, and can choose the wrong order."], "caution": "Some of these results are doubtful; see the notes after them.", "values": {"binding_energy_from_the_fermi_level_eV": 638.55, "binding_energy_shift_eV": -0.15, "initial_state_part_eV": -0.5, "screening_part_eV": 0.35, "counted_from": "the Fermi level", "reference_counted_from": "the Fermi level"}, "structure": {"cell": {"a": 3.622, "c": 7.716}, "sites": [["Fe", "4b", 0, 0.5, 0], ["Mn", "2a", 0, 0, 0.2472], ["Al", "2a", 0, 0, 0.7484]], "relaxed_in": "r²SCAN", "starting_structure": "a calculated one from the Materials Project"}, "ground_state": {"method": "r²SCAN", "program": "our DFT code", "energy_above_hull_meV_per_atom": 85, "magnetic_order": "antiferromagnetic"}, "notes_on_the_results": {"notes": ["The spins were started in the crystal's antiferromagnetic order. The calculated moment on Mn, if it is real, would split the line into a multiplet. That is left out, since the level is averaged over both spins, so a spectrum's tallest peak may lie elsewhere. The hole changes its atom's valence moment from 3.4 to 2.6 μB. A real line then has satellites, and this is the energy of its best screened part.", "In the reference, the hole changes its atom's moment from 1.9 to 0.3 μB, which is part of the screening there.", "The remaining notes are on the crystal's structure and ground state.", "The crystal's structure is within 0.1 Å of space group I4/mmm.", "The crystal's relaxation began in space group Fm-3m with 4 atoms in the primitive cell, and didn't keep that symmetry.", "Another structure of this formula, one from the Materials Project in space group F-43m, lies 71 meV per atom below the crystal."]}, "run_times": {"this_property": ["VASP, r²SCAN ground state with its core levels, 2 runs (8 atoms, spin-polarised): 4.5 min (896 k-points) and 5.5 min (968 k-points) on 16 vCPUs.", "VASP, r²SCAN ΔSCF core-level binding energy from a ground state and a core-hole run, 2 runs (spin-polarised): 39 min (32 atoms, 4×4×4 k-mesh) and 53 min (64 atoms, 3×3×3 k-mesh) on 16 vCPUs.", "Together these used 27 vCPU-hours.", "Its runs, timed or not, include those on its reference."]}}